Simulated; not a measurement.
{"formula": "YScMg6", "space_group": "P4/mmm", "property": "magnetic moments under pressure", "method": {"name": "r²SCAN, from cells of slightly less and more volume with the shape and atoms relaxed, at 0 K", "program": "dft", "known_error": "In our tests of r²SCAN on three strongly magnetic metals, the net moment's fall with pressure was within 12% of the measured one in two of them, but three times too small in YFe₂, and in 29 crystals whose d ln m/d ln V was 1 or more, another meta-GGA found no magnetic order in half, and typically differed by a factor of two in the rest."}, "caution": "The crystal's structure or ground state is in some doubt; see the notes after the results.", "structure": {"cell": {"a": 4.637, "c": 8.978}, "sites": [["Y", "1a", 0, 0, 0], ["Sc", "1b", 0, 0, 0.5], ["Mg", "1c", 0.5, 0.5, 0], ["Mg", "1d", 0.5, 0.5, 0.5], ["Mg", "4i", 0, 0.5, 0.2585]], "relaxed_in": "r²SCAN", "starting_structure": "a calculated one from the Alexandria database"}, "values": {"log_moment_slope_with_log_volume": 0.89, "hydrostatic_bulk_modulus_GPa": 43.2}, "ground_state": {"method": "r²SCAN", "program": "dft", "energy_above_hull_meV_per_atom": 17, "magnetic_order": "antiferromagnetic"}, "notes_on_the_results": {"notes": ["With 2% less and more volume (steps of 0.02 in ln V), and the shape and atoms relaxed, in the same magnetic order, the pressure changes by +0.90 and −0.83 GPa, which is a bulk modulus of 43.2 GPa. Each 1% of volume changes a by 0.27% and c by 0.45%.", "The integral of the spin density's size, which is 0.34 μB per atom, changes by −1.78% when squeezed and by +1.79% when stretched, so d ln m/d ln V is 0.89.", "The remaining notes are on the crystal's structure and ground state.", "Another structure of this formula, one from OQMD in space group P4/mmm too but with its atoms arranged differently, lies 12 meV per atom below the crystal.", "Only some starts reach its moments, and DFT often gives such a metal moments that the real one lacks, so this one's may not be real."]}, "run_times": {"this_property": ["r²SCAN relaxation in a fixed cell, 7 runs (16 atoms, 256 k-points, spin-polarised): from 30 s (2 steps) to 54 s (3 steps) on 16 vCPUs (Intel Xeon), summing to 4.8 min."]}}